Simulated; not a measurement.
{"conductor": "MoSi2 (C11b)", "space_group": "I4/mmm (139)", "shape": "a free-standing wire along [100]", "atoms_in_the_bare_cut's_repeat": "Mo2Si2", "nominal_diameter_nm_at_r²SCAN's_lattice": 0.46, "series": ["The wires of MoSi2 (C11b) along [100]"], "about": "The ballistic conductance counts the channels that are open along the current, with the atoms at rest. It's the most that this perfect periodic structure could pass, with ideal contacts, and isn't a resistivity: a real line conducts far less once it's longer than a mean free path, and roughness can scatter its surface's states most.", "method": "Plane-wave PAW DFT in VASP, in r²SCAN, PBEsol, RPBE and PBEsol+SOC, at 450 eV, with the datasets Si and Mo_pv, about 11 Å of vacuum and no dipole correction. The structure is r²SCAN's, and in PBEsol and RPBE it's scaled evenly to that method's own bulk volume, without being relaxed again. PBEsol+SOC adds spin–orbit coupling to PBEsol's converged potential, without further self-consistency. The self-consistent run, which gives the work function, has a Gaussian smearing of 0.06 eV, and k-points that span 60 Å or more. In its fixed potential we took the bands and their slopes at 115 k-points in r²SCAN, on a mesh that is 7 times as fine near the Fermi level. Our own script then continued each level linearly across its cell of that mesh, found the chemical potential at 300 K, and averaged the number of open channels over the electrons' energies. The bulk's values are calculated likewise, along the same direction. The nominal diameter and cross-section are those of a cylinder that holds the conductor's atoms at the bulk's mean volume for an atom. The excess energy is at 0 K, over as much of the bulk crystal as its atoms make, with the rest as Mo metal. That is a lower bound, as the conductor may form a richer compound before it can stand beside that element. 1 fΩ m² is 10⁻¹⁵ Ω m², and one quantum is 77.5 µS.", "structure_found_by": "Of the round cuts of about this diameter through the crystal, we took the one that breaks the fewest bonds for its girth and keeps near the formula, by a count of bonds and not by DFT. It keeps r²SCAN's bulk lattice along its axis, in the shortest repeat. PBEsol relaxed all its atoms, both as cut and from a shaken start with no symmetry. The shaken one ended no lower, to within 4 meV, so r²SCAN then relaxed the other. Longer repeats and other packings weren't searched, so it needn't be the lowest form, and a real wire might reconstruct or break up. r²SCAN's relaxation has 0.1 eV of smearing, and k-points that span 40 Å or more. With those it also tried a start with parallel moments and one with mixed signs. The cell is 0.034 eV lower with moments, so it was relaxed again with them. r²SCAN's final run at that structure had a largest moment of 0.00 μB and a conductance along [100] of 1.39 per fΩ m². It started from the relaxation's moments on the atoms, which needn't restart the relaxation's state. Another start ended 29 meV lower, with a largest moment of 0.56 μB and a conductance along [100] of 0.859 per fΩ m². On k-points that span 150 Å, a new start gained 26.0 meV at best. We then relaxed it once more, from that other start, with those k-points and the final run's smearing, and with each stage taking the last one's density. It then lay 27 meV below the first of those two states. The results are all at this last structure, where the other methods start from its moments, and take a start from larger ones only if it ends over 3 meV lower. Another magnetic order may be lower still.", "tests": "Our sums gave free electrons' exact conductance within 1% in one, two and three dimensions, but they can miscount at a node or a small gap, usually upwards, unless the mesh there is very fine. Several metals' bulk conductances are within about 1% of those that a second code, our DFT code, gave by another method, and CoSi's and CuAl2's within 3%. A finer mesh moved most tested bulks' by at most about 1%. In six wires, of Cu, Ru, Mo, NiAl, CoSi and NbAs, a cutoff of 600 eV, 5 Å more vacuum or denser k-points in the self-consistent run moved r²SCAN's conductance by at most 1.3%, its excess energy by 0.2% and its work function by 0.09 eV (2%). Two other settings matter more. ", "lab_check": "The conductance hasn't been checked against measurements. The work functions missed our check, on 24 clean faces of ten elements, in films of 1.5 nm or more, against Derry, Kern and Worth's recommended values (as arXiv:1902.07811 quotes them). On average r²SCAN's were 0.28 eV (5.9%) off, PBEsol's 0.20 eV (4.2%) and RPBE's 0.41 eV (8.7%), mostly too low, where our mark was 5%. Their changes between faces were 38 to 43% off, against a mark of 35%, though about 89% had the right sign.", "doubts": ["Some of these results are doubtful; see the notes after them."], "results": {"r²SCAN": {"ballistic_conductance_along": {"[100]": {"in_quanta_of_2e2_over_h": 1.78, "per_area_of_the_cross_section_per_fOhm_m2": 0.825, "the_bulk's_per_fOhm_m2": 0.108, "over_the_bulk's": 7.62, "quanta_with_the_chemical_potential_shifted_by_eV": {"-0.2": 3.04, "-0.1": 2.04, "+0.1": 1.84, "+0.2": 2.0}, "percent_in_the_up_spin": 28, "conductivity_over_the_bulk's_if_all_states_had_one_lifetime": 12.7}}, "density_of_states_at_the_chemical_potential_per_eV_and_atom_of_the_conductor": 0.265, "the_bulk's_density_of_states": 0.0679, "work_function_eV": 4.3, "excess_energy_eV_per_atom": 1.821, "excess_energy_per_nominal_surface_J_m2": 2.52, "moments_in_the_atoms'_spheres_muB": {"least": 0.04, "most": 0.56, "sum": 1.2}}, "PBEsol": {"lengths_scaled_by": 0.9975, "ballistic_conductance_along": {"[100]": {"in_quanta_of_2e2_over_h": 3.01, "per_area_of_the_cross_section_per_fOhm_m2": 1.4, "the_bulk's_per_fOhm_m2": 0.118, "over_the_bulk's": 11.9, "quanta_with_the_chemical_potential_shifted_by_eV": {"-0.2": 3.11, "-0.1": 3.01, "+0.1": 3.22, "+0.2": 3.98}, "conductivity_over_the_bulk's_if_all_states_had_one_lifetime": 13.7}}, "density_of_states_at_the_chemical_potential_per_eV_and_atom_of_the_conductor": 0.676, "the_bulk's_density_of_states": 0.0801, "work_function_eV": 4.2, "excess_energy_eV_per_atom": 1.937, "excess_energy_per_nominal_surface_J_m2": 2.69, "moments_in_the_atoms'_spheres_muB": "none"}, "RPBE": {"lengths_scaled_by": 1.0085, "ballistic_conductance_along": {"[100]": {"in_quanta_of_2e2_over_h": 3.0, "per_area_of_the_cross_section_per_fOhm_m2": 1.37, "the_bulk's_per_fOhm_m2": 0.112, "over_the_bulk's": 12.3, "quanta_with_the_chemical_potential_shifted_by_eV": {"-0.2": 3.13, "-0.1": 3.01, "+0.1": 3.01, "+0.2": 3.35}, "conductivity_over_the_bulk's_if_all_states_had_one_lifetime": 14.4}}, "density_of_states_at_the_chemical_potential_per_eV_and_atom_of_the_conductor": 0.686, "the_bulk's_density_of_states": 0.0802, "work_function_eV": 4.07, "excess_energy_eV_per_atom": 1.572, "excess_energy_per_nominal_surface_J_m2": 2.13, "moments_in_the_atoms'_spheres_muB": "none"}, "PBEsol+SOC": {"lengths_scaled_by": 0.9975, "ballistic_conductance_along": {"[100]": {"in_quanta_of_2e2_over_h": 3.01, "per_area_of_the_cross_section_per_fOhm_m2": 1.41, "the_bulk's_per_fOhm_m2": 0.117, "over_the_bulk's": 12.0, "quanta_with_the_chemical_potential_shifted_by_eV": {"-0.2": 3.09, "-0.1": 3.01, "+0.1": 3.33, "+0.2": 3.52}, "conductivity_over_the_bulk's_if_all_states_had_one_lifetime": 13.9}}, "density_of_states_at_the_chemical_potential_per_eV_and_atom_of_the_conductor": 0.68, "the_bulk's_density_of_states": 0.08}}, "agreement_on_the_conductance_per_area": {"[100]": {"range_across_methods_as_percent_of_their_mean": 46, "it_is": "above the bulk's in every method"}}, "inside_the_wire": {"about": "In r²SCAN. The shares of the conductance along [100] weigh each state by its projections on the atoms' spheres, which favour d orbitals.", "a_bond_joins_atoms_of_the_ideal_cut_within_A": 3.13, "percent_of_the_bulk's_bonds_lost": 55, "mean_change_in_a_bond's_length_percent": 2.7, "widest_distance_across_between_nuclei_A": 3.4, "percent_of_atoms_that_lost_a_bond": 100, "percent_of_the_conductance_on_those": 100}, "structure_in_r²SCAN": {"repeat_A": [[3.2033, 0.0, 0.0]], "currents'_directions": {"[100]": [1.0, 0.0, 0.0]}, "atoms_A": [["Mo", 0.0, 2.456, 6.149], ["Si", 1.602, 3.55, 4.446], ["Si", 1.602, 3.55, 7.852], ["Mo", 0.0, 4.644, 6.149]], "their_moments_muB": [0.56, 0.04, 0.04, 0.56]}, "notes_on_the_results": {"doubts": ["It has moments in r²SCAN, unlike the bulk in these runs. r²SCAN tends to overestimate a metal's moments, so they may be too large or spurious.", "The methods differ by over half on the largest moment, which is part of their spread.", "In r²SCAN two starts ended in different states of the spins, and this is the lowest that we found."]}, "run_times": ["r²SCAN relaxation of a bulk crystal, in VASP, 4 runs (1 to 3 atoms): 13 to 120 s each on 16 vCPUs (AMD EPYC).", "r²SCAN bands of a bulk crystal, in VASP (3 atoms): 1,870 s on 32 vCPUs (AMD EPYC).", "PBEsol relaxation of a bulk crystal, in VASP, 4 runs (1 to 3 atoms): 6 to 82 s each on 16 vCPUs (AMD EPYC).", "PBEsol bands of a bulk crystal, in VASP (3 atoms): 636 s on 32 vCPUs (AMD EPYC).", "RPBE relaxation of a bulk crystal, in VASP, 4 runs (1 to 3 atoms): 9 to 88 s each on 16 vCPUs (AMD EPYC).", "RPBE bands of a bulk crystal, in VASP (3 atoms): 575 s on 32 vCPUs (AMD EPYC).", "PBEsol bands with spin–orbit coupling of a bulk crystal, in VASP (3 atoms): 6,465 s on 32 vCPUs (AMD EPYC).", "PBEsol relaxation of a wire, in VASP, 2 runs (4 atoms): 54 to 59 s each on 16 vCPUs (AMD EPYC).", "r²SCAN relaxation of a wire, in VASP, 2 runs (4 atoms): 56 to 225 s each on 16 vCPUs (AMD EPYC).", "r²SCAN single point of a wire, in VASP, 8 runs (4 atoms): 78 to 314 s each on 16 vCPUs (AMD EPYC, Intel Xeon).", "r²SCAN bands of a wire, in VASP, 2 runs (4 atoms): 506 to 1,357 s each on 16 vCPUs (Intel Xeon).", "r²SCAN single point of a bulk crystal, in VASP, 2 runs (1 to 3 atoms): 17 to 212 s each on 16 vCPUs (AMD EPYC, Intel Xeon).", "PBEsol bands of a wire, in VASP, 2 runs (4 atoms): 195 to 242 s each on 16 vCPUs (AMD EPYC).", "PBEsol single point of a wire, in VASP, 2 runs (4 atoms): 50 to 56 s each on 16 vCPUs (AMD EPYC).", "PBEsol single point of a bulk crystal, in VASP, 2 runs (1 to 3 atoms): 12 to 112 s each on 16 vCPUs (AMD EPYC, Intel Xeon).", "RPBE bands of a wire, in VASP, 2 runs (4 atoms): 209 to 458 s each on 16 vCPUs (Intel Xeon).", "RPBE single point of a wire, in VASP, 2 runs (4 atoms): 54 to 60 s each on 16 vCPUs (AMD EPYC).", "RPBE single point of a bulk crystal, in VASP, 2 runs (1 to 3 atoms): 9 to 114 s each on 16 vCPUs (AMD EPYC).", "PBEsol bands with spin–orbit coupling of a wire, in VASP, 2 runs (4 atoms): 416 to 480 s each on 16 vCPUs (AMD EPYC).", "r²SCAN relaxation and then bands of a wire, in VASP (4 atoms): 767 s on 16 vCPUs (Intel Xeon)."]}